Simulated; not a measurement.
{"formula": "CsTeSe3", "space_group": "P2_1/c", "property": "point defect", "of": {"defect": "S on Se's site", "site": ["Se", "4e", 0.1151, 0.5975, 0.4678]}, "method": {"name": "HSE06 supercell at one k-point, with the atoms held where r²SCAN+rVV10 left them after a search in PBEsol, and corrected for its size", "program": "VASP 6.6.1, with our DFT code for the band gap and the permittivities, and pydefect 0.10.1 for the correction", "known_error": "This sort of defect wasn't checked systematically, but donors' levels deeper than 0.1 eV were 0.3 eV from measured ones on average, and anion vacancies' 0.5 eV."}, "notes": ["Charges from +2 to −2 were calculated, in a supercell of 60 atoms whose images lie 10.1 Å apart. There, at one mean-value k-point, away from Γ, VASP relaxed 18 defect structures with PBEsol, and then, with r²SCAN+rVV10, the best at each charge that the defect held. A relaxation stops, often at its first step in the second functional, once it is predicted to gain under 4 meV more in the first or 8 meV in the second, and that gain is counted. One that runs out of steps may have up to 50 meV left. The size correction (after Kumagai and Oba) uses a static permittivity of 8 to 23 by axis. Of three sites it is on the one that is lowest at a charge of 0, by 0.04 and 0.06 eV in PBEsol. Its other charges were started only there, and on another site its levels may differ.", "An electron that might trap itself beside it wasn't sought. Only the nearest neighbours are listed, so longer bonds may be left out.", "The remaining notes are on the crystal's structure and ground state.", "Without spin–orbit coupling, a narrow gap in r²SCAN+rVV10 of a compound of Sb, Te, Hg or Tl can be too wide as well as too narrow."], "caution": "Some of these results are doubtful; see the notes after them.", "values": {"host_band_gap_eV": 1.3, "stable_charges": null, "transition_levels": [{"charges": "0/-2", "above_valence_band_eV": null, "below_conduction_band_eV": null}]}, "structure": {"cell": {"a": 7.44, "b": 6.756, "c": 13.426, "beta": 95.66}, "sites": [["Cs", "4e", 0.1384, 0.1104, 0.3568], ["Te", "4e", 0.3762, 0.5663, 0.6246], ["Se", "4e", 0.1151, 0.5975, 0.4678], ["Se", "4e", 0.3469, 0.0059, 0.7095], ["Se", "4e", 0.4528, 0.1982, 0.5798]], "relaxed_in": "r²SCAN+rVV10", "starting_structure": "a calculated one from the Materials Project"}, "ground_state": {"method": "r²SCAN+rVV10", "program": "our DFT code", "energy_above_hull_meV_per_atom": 0, "magnetic_order": "none"}, "notes_on_the_results": {"notes": ["VASP then ran HSE06 on two of the defect's structures and on the perfect cell, with the atoms held. Those are the states that were stable in r²SCAN or might become so, and the hybrid hasn't tested any other charge. The valence-band top is the perfect cell's highest level, moved by r²SCAN's step from its k-point to the true top, and the gap of 1.3 eV is HSE06's by our DFT code. These values leave out spin–orbit coupling, which narrows the ground state's gap by 0.02 eV.", "As the Fermi level rises through the gap, the defect's charge seems to go from 0 to −2. (0/−2) isn't settled: at a charge of −1, its hole might trap itself in so polar a crystal, and no distortion that would trap it was calculated. Whatever that state's energy, the charges 0 and −2 cross 1.05 eV above the valence-band top and 0.26 eV below the conduction-band bottom. The charge of 0 may not be stable at all, since the state at a charge of −1 may lie lower. No positive state was found to be stable in the gap.", "Counting from the valence-band top, the study from r²SCAN+rVV10's energies, in the same gap, has (0/−2) unsettled at 0.89 eV.", "At a charge of 0, it has 1 Se at 2.24 Å and 1 Te at 2.61 Å, where Se had 1 Se at 2.39 Å and 1 Te at 2.73 Å. At a charge of −2, it has 1 Te at 2.41 Å, where Se had 1 Se at 2.39 Å and 1 Te at 2.73 Å (of which 1 Se is now 2.94 Å away).", "At a charge of −2 at least one starting structure didn't settle, or rearranged the whole cell, and is left out."]}, "run_times": {"this_property": ["Our DFT code, r²SCAN single point (20 atoms, 18 k-points): 13 s on 4 vCPUs (Intel Xeon 6975P-C).", "Our DFT code, r²SCAN single point (20 atoms, 60 k-points): 12 s on 16 vCPUs (AMD EPYC).", "Our DFT code, r²SCAN single point with band energies, 4 runs (20 atoms): from 16 s (18 k-points, bands at 10 k-points) to 97 s (18 k-points, bands at 26 k-points) on 4 vCPUs, summing to 4.0 min.", "Our DFT code, HSE06 single point with band energies (20 atoms, 24 k-points, bands at 3 k-points): 6.1 min on 32 vCPUs (Intel Xeon).", "Our DFT code, r²SCAN DFPT Γ-point phonons, permittivity and Born charges with their ground state (20 atoms, 36 k-points, further k-points of its own for the field's response): 4.0 min on 16 vCPUs (AMD EPYC).", "pydefect, finite-size charge corrections, 19 runs: 2 to 10 s each on 4 vCPUs (AMD EPYC), summing to 57 s.", "Its runs, timed or not, include those on the perfect crystal, and the semilocal search for the defect's structures."]}}